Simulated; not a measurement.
{"formula": "NiPt2", "space_group": "Cmcm", "property": "magnetocrystalline anisotropy and orbital moments", "method": {"name": "r²SCAN with spin–orbit coupling, in the projected form, by second variation, summed by tetrahedra", "program": "dft", "known_error": "On 20 ferromagnetic metals in our tests, given their measured structures and orders, it had the measured easy direction for 16 and the anisotropy constant within a factor of two for 10, but another order can reverse its sign. r²SCAN has no unique form for spins that can tilt. On 60 random magnets with small cells, in the DFT code but with smearing, older PAW data and coarser k-meshes, the spin–orbit part in its multicollinear form, which we trust less, differed from the projected form's by a median of 21%, and had the other sign for 6. In the projected form, second variation came within 10% of self-consistent runs for 56 of the 58 of those that had both."}, "notes": ["The anisotropy field is 2K/M, the magnetic hardness is √(K/μ₀M²), and the bound on the energy product is for a coercivity as large as that field.", "With so heavy an element, second variation can be a third off a self-consistent result.", "The anisotropy is for 0 K, and includes the dipolar energy. We haven't tested the orbital moments against measurements.", "An element's sites are numbered as they come in the structure.", "The remaining notes are on the crystal's structure and ground state.", "r²SCAN can give a metal moments that are too large, or that the real one lacks, and can choose the wrong order."], "caution": "The crystal's structure or ground state is in some doubt; see the notes after the results.", "structure": {"cell": {"a": 3.718, "b": 11.616, "c": 3.877}, "sites": [["Ni", "4c", 0, 0.0816, 0.25], ["Pt", "4c", 0, 0.4218, 0.25], ["Pt", "4c", 0, 0.7432, 0.25]], "relaxed_in": "r²SCAN", "starting_structure": "a calculated one from the Alexandria database"}, "values": {"anisotropy_constant_MJ_per_m3": 2.76, "anisotropy_energy_meV_per_magnetic_atom": 0.72, "easy_axis": "b", "hard_axis": "a", "direction_is_clear_of_the_k_point_error": true, "anisotropy_field_T": 16, "magnetic_hardness_parameter": 4.34, "bound_on_the_energy_product_kJ_per_m3": 37, "spin_magnetisation_T": 0.43, "orbital_moments_μB": {"spins along b": {"Ni": 0.007, "Pt1": 0.1, "Pt2": 0.053}, "spins along c": {"Ni": 0.002, "Pt1": 0.097, "Pt2": 0.071}}}, "ground_state": {"method": "r²SCAN", "program": "dft", "energy_above_hull_meV_per_atom": 28, "magnetic_order": "ferromagnetic"}, "notes_on_the_results": {"notes": ["Spin–orbit coupling is added to the collinear state by second variation. In r²SCAN the spin moments within atomic spheres are Ni 1.04, Pt1 0.35, Pt2 0.24 μB. The magnetic atoms are taken to be those of Ni.", "The easiest direction is b. Spins along c cost 0.72 meV per magnetic atom more, and along a, the hardest, 1.44. The barrier between the first two is K = 2.76 MJ/m³, to within about 0.17 from the k-points and how they are summed.", "In meV per magnetic atom, the energy along c less that along b is made of +0.81 from spin–orbit coupling in second variation with smearing, −0.09 from removing the smearing and +0.00 from the dipolar fields between the atoms (without a sample's shape). Half the change in each element's spin–orbit energy is Ni +0.02, Pt +0.61. That splits what two elements cause together equally between them, and would add up to the first part if second order were exact.", "Orbital moments are means over a site's atoms, projected on orthogonalised (Löwdin) atomic orbitals, in second variation, and positive where parallel to the atom's spin.", "The dipolar part is summed over the spin density of the run without spin–orbit coupling. It leaves out each atom's field on itself, taking an atom to be all the points that lie nearest to it.", "In its projected form, r²SCAN sees the spin density only along the direction that is being tested, so a tilt of the spins away from that direction has no exchange field.", "By the DFT code's own check, the state without spin–orbit coupling may be unstable. No lower one was sought, and it could have another anisotropy.", "The finest k-mesh has 15,552 points. The directions' energies are summed on it by tetrahedra, which have no smearing but converge more slowly with the k-mesh. The density, the spin and orbital moments and the elements' shares have a Gaussian smearing of 0.1 eV. The PAW data and the cutoff, of 627 eV, are the defaults of the DFT code.", "The remaining notes are on the crystal's structure and ground state.", "The crystal lies 28 meV per atom above another structure of this formula, one from Alexandria in space group I4/mmm."]}, "run_times": {"this_property": ["r²SCAN single point (6 atoms, 576 k-points, spin-polarised): 33 s on 4 vCPUs (Intel Xeon).", "NumPy and SciPy, dipolar sum over the spin density: 4 s on 4 vCPUs (Intel Xeon).", "r²SCAN single point with force-theorem magnetic anisotropy, continued from the converged state, 2 runs (6 atoms, 576 k-points, spin-polarised): 4.8 min (4,608-point k-mesh for the non-self-consistent bands) and 10 min (15,552-point k-mesh for the non-self-consistent bands) on 4 vCPUs (Intel Xeon).", "Together these used 63 vCPU-minutes."]}}